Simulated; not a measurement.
{"formula": "Ce2SeCl2", "space_group": "R-3m", "property": "orbital make-up of the electronic states", "method": {"name": "r²SCAN+rVV10, with Löwdin's projections of the states", "program": "our DFT code", "known_error": "In our tests on 61 crystals, our DFT code and VASP agreed within 0.05 eV on a centre and 1 point on a share nine times in ten, but another choice of orbitals often changes a share by 10 to 60% of itself, and typically moves a centre by 0.1 eV, or by 0.3 for an early metal's d and 0.7 for a metal's p."}, "notes": ["Our DFT code projects the states on free atoms' orbitals, made orthogonal by Löwdin's method, and our own script averages over energy, so counts and shares are approximate.", "A shell's centre is the mean energy of the middle 80% of its filled states, over all its element's atoms, and its marks are the means around their 10% and 90% points. Its count includes its share of the bonds, so a formally empty shell has one too.", "Energies are from the Fermi level, and states are counted down to −12 eV, or −17 for Ce 5d, Se 4p and Cl 3p. A shell may have gaps between its marks, so its centre is a mean and needn't be a level. Weight in a distant band can pull a mark far out, and the centre too.", "Densities of states are of both spins, and are converged to about 5%, except beside narrow peaks and in dips. Those at the Fermi level are averaged over about 0.1 eV, so beside a steep edge they take in its tail.", "The rest of the states lies in shells that aren't named, such as most elements' outer s, or in no orbital, as between the atoms. Most metals' empty p shells aren't projected on, so their neighbours' counts and shares take in part of that weight.", "The d shell of Ce is wide enough to take in part of the neighbours' states, so its weight in the filled states and at the Fermi level can be too high.", "These states are calculated without spin–orbit coupling, which would split Ce 4f and Se 4p.", "The remaining notes are on the crystal's structure and ground state.", "r²SCAN leaves the 4f electron of trivalent Ce at the Fermi level, which can make an insulator a metal. A partly filled 4f shell has several states in r²SCAN, and a calculation can end in one that is up to 0.1 eV per atom above the lowest.", "Without a U, r²SCAN+rVV10 can turn an insulating oxide or halide with moments into a metal.", "r²SCAN+rVV10 can give a metal moments that are too large, or that the real one lacks, and can choose the wrong order."], "caution": "The crystal's structure or ground state is in some doubt; see the notes after the results.", "structure": {"cell": {"a": 4.169, "c": 28.163}, "sites": [["Ce", "6c", 0, 0, 0.3933], ["Se", "3a", 0, 0, 0], ["Cl", "6c", 0, 0, 0.2154]], "relaxed_in": "r²SCAN+rVV10", "starting_structure": "a calculated one, made by putting other elements into a structure from the Materials Project or the Crystallography Open Database and relaxing it with the learned potential PET-OMat"}, "values": {"filled_shells": {"Ce 5d": {"electrons_per_atom": 1.9, "centre_eV": -3.58, "lower_mark_eV": -7.8, "upper_mark_eV": -0.3}, "Ce 4f": {"electrons_per_atom": 1.3, "centre_eV": -0.63, "lower_mark_eV": -2.3, "upper_mark_eV": -0.3}, "Se 4p": {"electrons_per_atom": 4.3, "centre_eV": -4.63, "lower_mark_eV": -5.7, "upper_mark_eV": -4.3}, "Cl 3p": {"electrons_per_atom": 5.4, "centre_eV": -5.76, "lower_mark_eV": -6.4, "upper_mark_eV": -4.9}}, "states_at_the_fermi_level_per_eV_per_atom": 0.67, "mean_states_per_eV_per_atom_in_ranges_from_the_fermi_level": {"−1.5 to 0 eV": 0.53, "−0.3 to 0 eV": 0.48, "0 to 0.3 eV": 1.29, "0 to 1.5 eV": 3.0}, "shares_at_the_fermi_level_percent": {"Ce 4f": 56, "Ce 5d": 38, "Cl 3p": 1, "Se 4p": 1, "the rest": 4}, "states_at_the_fermi_level_per_eV_per_atom_of_its_element": {"Ce 5d": 0.64, "Ce 4f": 0.93, "Se 4p": 0.026, "Cl 3p": 0.021}}, "ground_state": {"method": "r²SCAN+rVV10", "program": "our DFT code", "energy_above_hull_meV_per_atom": 28, "magnetic_order": "antiferromagnetic"}, "notes_on_the_results": {"notes": ["Within 1.5 eV of the Fermi level the density of states, per eV and atom and averaged over about 0.1 eV, is highest (7.20) at +1.25 eV. It stays above half of that from +1.07 to +1.48 eV. Unaveraged, it is under 0.002, as in a gap or a very light band, from about −4.13 to −1.28 eV.", "The remaining notes are on the crystal's structure and ground state.", "Against the structure on which the magnetic orders were first compared, the lowest one's relaxation strains the crystal by up to 1.4%."]}, "run_times": {"this_property": ["Our DFT code, r²SCAN+rVV10 single point with density of states, with its SCF unconverged (20 atoms, 100 k-points, 504-point k-mesh for the density of states, spin-polarised): 37 min on 16 vCPUs (Intel Xeon).", "Our DFT code, r²SCAN+rVV10 single point with density of states (20 atoms, 100 k-points, 504-point k-mesh for the density of states, spin-polarised): 42 min on 32 vCPUs (Intel Xeon).", "Together these used 32 vCPU-hours."]}}